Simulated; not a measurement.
{"material": "amorphous Ge₃₁As₁₈Se₂₇Te₂₄", "family": "selector and phase-change alloys", "design": {"base": "Te", "second": "Ge", "second_percent": 31, "third": "Se", "third_percent": 27, "fourth": "As", "fourth_percent": 18}, "nominal_atomic_percent": {"As": 18.0, "Ge": 31.0, "Se": 27.0, "Te": 24.0}, "method": "One cell of this glass, which learned potentials quenched from the melt and DFT then relaxed. One cell's values scatter about the glass's. The melts were cooled under a load, which was chosen to bring six trial glasses near their measured densities. So fast a quench leaves more disorder than a real glass has, and the composition may really crystallise or unmix. VASP then calculated the cells in r²SCAN+rVV10 at one k-point, without spin. A cell counts as relaxed if no force is over 0.15 eV/Å. A learned potential proposes how the ions follow a strain or a field, and directions in which it slides are pinned. That can leave one cell's modulus a fifth too high. The moduli are Voigt's averages, an upper bound. Neighbours are counted within 0.4 Å of the sum of their covalent radii but not across four-membered rings, and their means are over the atoms. The mean bond length averages each kind of bond's median. The formation energy is from the elements' crystals and molecules, whose runs had their own cutoff and k-meshes, with no correction. The electrons' responses are plain r²SCAN's. The spectrum is of independent electrons on a finer mesh, with the empty bands raised by HSE06's shift. Tauc's line is fitted where α is 100,000 to 400,000 per cm. The index is at 1550 nm, from that spectrum alone. The index leaves out the defects' absorption, below the Tauc gap or under 0.25 eV in r²SCAN. A nearly gapless cell's index can be a fifth from the others'.", "check_against_measurements": {"summary": "Against measurements on chalcogenide films and glasses, this method's mean error, and its root-mean-square error in a change, were: density 3% low and 4% (32 cases, and 1 with no value); Young's modulus 14% low and 20% (32 cases); index 7% high and 11% (18 cases); dielectric constant κ 4% high and 24% (8 cases, and 2 with no value); Tauc gap 22% low and 29% (27 cases). Over amorphous materials of all sorts, they were 1% high and 2% for 50 bond lengths, and 1% high and 13% for 53 coordination numbers. Between like materials the Tauc gap did no better than predicting no change. There were too few cases to judge dielectric constant κ. No formation energy or thermal conductivity was compared.", "properties": {"density": {"bar": "met", "least_change_taken_as_resolved": "10%"}, "Young's modulus": {"bar": "missed, with an error in a change of 20%, against a bar of 13% and 44% for predicting no change", "least_change_taken_as_resolved": "22%"}, "refractive index": {"bar": "missed, with an error in a change of 11%, against a bar of 3.5% and 22% for predicting no change", "least_change_taken_as_resolved": "13%"}, "mean bond length": {"bar": "missed, with an error in a change of 2.7% among films, against a bar of 2% and 22% for predicting no change", "least_change_taken_as_resolved": "4%"}, "mean coordination number": {"bar": "missed, with an error in a change of 13% (15% among films), against a bar of 10% and 69% for predicting no change", "least_change_taken_as_resolved": "17%"}}, "failed": {"Tauc gap, between like materials": "an error in a change of 29%, against a bar of 9% and 24% for predicting no change"}}, "atoms_in_the_cell": {"As": 18, "Ge": 31, "Se": 27, "Te": 24}, "density_g_per_cm3": 4.973, "youngs_modulus_gpa": 24.573, "mean_coordination": 2.82, "mean_bond_length_angstrom": 2.521, "formation_energy_ev_per_atom": -0.037, "refractive_index": 3.834, "tauc_gap_ev": 0.687, "bulk_modulus_gpa": 16.908, "shear_modulus_gpa": 9.768, "hse06_gap_between_levels_at_gamma_ev": 0.692, "failures": ["It gave no response to a field. Its ε∞ was very uneven or far too large, as a level in the gap can make it, and is left out."], "structure_from_the_learned_potential": {"cubic_cell_side_angstrom": 14.216, "positions_angstrom": {"As": [[9.728, 13.733, 3.433], [13.034, 4.056, 0.928], [8.051, 9.278, 11.619], [2.315, 1.453, 8.68], [1.143, 0.342, 10.57], [4.171, 6.865, 4.42], [0.279, 10.995, 4.379], [10.625, 7.773, 2.858], [13.31, 7.241, 6.066], [9.729, 5.843, 13.33], [10.305, 10.229, 2.677], [2.241, 7.034, 5.863], [6.064, 8.383, 8.248], [1.697, 12.538, 7.184], [12.881, 12.837, 1.179], [3.745, 13.666, 8.07], [2.437, 9.276, 6.885], [8.065, 9.714, 14.054]], "Ge": [[13.541, 6.725, 8.482], [9.545, 6.237, 7.626], [2.817, 5.821, 7.905], [4.277, 4.414, 4.904], [10.089, 1.692, 7.67], [6.411, 13.984, 1.419], [11.152, 13.682, 7.158], [7.459, 11.84, 9.442], [11.642, 0.736, 11.59], [8.316, 7.407, 3.648], [1.096, 5.965, 11.161], [6.083, 7.699, 5.817], [5.663, 10.512, 0.404], [2.292, 4.312, 13.862], [13.066, 11.263, 10.012], [9.921, 7.917, 0.419], [8.948, 12.097, 13.775], [10.47, 13.397, 1.084], [3.43, 8.694, 12.801], [2.059, 12.467, 12.945], [8.34, 4.916, 0.902], [5.28, 3.168, 1.6], [7.907, 6.842, 11.989], [11.8, 3.765, 9.59], [12.279, 10.457, 1.259], [7.07, 0.305, 7.225], [4.994, 5.703, 11.197], [10.487, 9.89, 11.051], [11.255, 2.618, 1.883], [1.938, 10.201, 1.045], [0.031, 9.543, 6.385]], "Se": [[7.771, 5.952, 5.528], [12.194, 13.616, 9.447], [7.186, 13.691, 13.42], [9.888, 12.243, 11.627], [2.254, 12.493, 1.259], [2.864, 0.519, 12.193], [11.578, 6.163, 9.795], [8.141, 2.271, 6.454], [6.958, 6.656, 1.836], [4.352, 0.994, 1.302], [0.761, 4.734, 8.417], [7.746, 0.885, 3.02], [5.953, 11.865, 2.362], [6.167, 3.484, 3.789], [0.166, 8.258, 10.04], [10.336, 1.363, 0.067], [5.789, 6.78, 13.158], [7.008, 3.217, 14.186], [7.168, 9.335, 4.417], [9.679, 4.237, 2.742], [12.714, 10.852, 7.608], [3.799, 4.984, 1.332], [11.498, 1.149, 3.771], [2.736, 2.791, 4.033], [1.244, 6.417, 13.664], [3.978, 8.887, 1.214], [1.12, 9.699, 13.106]], "Te": [[3.312, 7.382, 10.071], [6.631, 0.257, 9.769], [0.035, 9.105, 2.574], [4.888, 0.228, 5.848], [10.866, 8.04, 6.132], [3.578, 3.578, 11.673], [11.815, 3.521, 6.983], [7.251, 5.245, 10.022], [11.66, 11.407, 4.527], [13.774, 5.301, 3.1], [11.958, 8.969, 13.309], [9.623, 2.441, 10.204], [0.499, 0.63, 6.986], [4.642, 11.18, 12.33], [5.255, 10.859, 8.137], [1.583, 11.884, 9.821], [13.451, 13.012, 12.864], [0.705, 2.315, 0.343], [4.698, 4.096, 7.494], [8.64, 8.759, 8.329], [3.164, 10.491, 4.712], [13.481, 2.897, 11.36], [0.399, 3.29, 4.799], [8.674, 12.437, 6.974]]}}, "structure_relaxed_by_dft": {"cubic_cell_side_angstrom": 14.32, "positions_angstrom": {"As": [[9.866, 13.791, 3.384], [13.043, 4.122, 0.935], [8.097, 9.335, 11.789], [2.303, 1.502, 8.703], [1.133, 0.369, 10.616], [4.237, 6.896, 4.501], [0.488, 10.99, 4.41], [10.718, 7.843, 2.946], [13.398, 7.294, 6.126], [9.753, 5.895, 13.501], [10.412, 10.278, 2.665], [2.289, 6.993, 5.935], [6.077, 8.393, 8.414], [1.824, 12.6, 7.328], [12.989, 12.912, 1.107], [3.789, 13.833, 8.275], [2.576, 9.251, 6.935], [8.175, 9.754, 14.224]], "Ge": [[13.681, 6.747, 8.528], [9.651, 6.324, 7.707], [2.87, 5.799, 7.991], [4.314, 4.429, 4.941], [10.118, 1.664, 7.598], [6.498, 14.084, 1.414], [11.204, 13.747, 7.138], [7.619, 11.921, 9.479], [11.566, 0.766, 11.583], [8.391, 7.471, 3.734], [1.07, 6.102, 11.227], [6.144, 7.73, 5.943], [5.711, 10.629, 0.446], [2.245, 4.404, 13.976], [13.131, 11.308, 9.958], [10.032, 7.981, 0.478], [9.042, 12.137, 13.869], [10.572, 13.482, 1.023], [3.476, 8.941, 12.837], [2.008, 12.678, 13.118], [8.361, 4.992, 0.974], [5.284, 3.192, 1.61], [7.912, 6.917, 12.193], [11.823, 3.773, 9.534], [12.394, 10.499, 1.228], [7.115, 0.263, 7.217], [4.964, 5.76, 11.385], [10.545, 9.84, 11.178], [11.265, 2.645, 1.869], [1.913, 10.326, 0.995], [0.151, 9.545, 6.417]], "Se": [[7.858, 5.998, 5.591], [12.173, 13.673, 9.457], [7.286, 13.764, 13.513], [10.109, 12.213, 11.76], [2.174, 12.603, 1.35], [2.83, 0.589, 12.281], [11.692, 6.19, 9.793], [8.151, 2.238, 6.4], [7.015, 6.749, 1.918], [4.433, 0.999, 1.221], [0.766, 4.733, 8.483], [7.828, 0.858, 3.022], [5.998, 11.986, 2.4], [6.186, 3.466, 3.796], [0.151, 8.333, 10.092], [10.41, 1.37, 0.042], [5.778, 6.87, 13.332], [7.014, 3.326, 14.305], [7.222, 9.386, 4.521], [9.67, 4.219, 2.8], [13.094, 11.148, 7.498], [3.763, 5.002, 1.373], [11.553, 1.183, 3.759], [2.764, 2.787, 4.122], [1.216, 6.525, 13.744], [3.947, 8.995, 1.138], [1.123, 9.932, 13.136]], "Te": [[3.323, 7.422, 10.147], [6.817, 0.267, 9.785], [0.087, 9.174, 2.564], [4.848, 0.161, 5.968], [11.004, 8.235, 6.322], [3.559, 3.608, 11.827], [11.814, 3.558, 6.92], [7.227, 5.362, 10.182], [11.839, 11.459, 4.475], [13.804, 5.276, 3.154], [12.112, 8.883, 13.429], [9.63, 2.46, 10.118], [0.537, 0.536, 7.019], [4.616, 11.47, 12.565], [5.338, 10.901, 8.32], [1.586, 12.008, 9.948], [13.517, 13.183, 12.9], [0.625, 2.418, 0.325], [4.805, 4.12, 7.536], [8.67, 8.816, 8.51], [3.296, 10.41, 4.72], [13.47, 2.826, 11.285], [0.394, 3.283, 4.818], [8.736, 12.499, 6.928]]}}, "run_times": ["melt and quench on a learned NEP in LAMMPS, and an anneal on PET-MAD-S 1.6, 6 runs (100 atoms): 988 to 1,171 s each on 4 vCPUs (AMD EPYC).", "r²SCAN+rVV10 relaxation in VASP, 6 runs (100 atoms): 268 to 1,312 s each on 16 vCPUs (AMD EPYC, Intel Xeon).", "r²SCAN response to a field in VASP, 4 runs (100 atoms): 1,253 to 4,115 s each on 16 vCPUs (AMD EPYC, Intel Xeon).", "r²SCAN+rVV10 force constants in VASP, 4 runs (100 atoms): 514 to 703 s each on 16 vCPUs (AMD EPYC, Intel Xeon).", "r²SCAN+rVV10 elastic constants in VASP, 6 runs (100 atoms): 662 to 1,943 s each on 16 vCPUs (AMD EPYC, Intel Xeon).", "HSE06 levels in VASP, 4 runs (100 atoms): 141 to 266 s each on 16 vCPUs (AMD EPYC, Intel Xeon).", "r²SCAN optical spectrum in VASP, 4 runs (100 atoms): 523 to 840 s each on 16 vCPUs (AMD EPYC)."]}